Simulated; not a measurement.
{"formula": "NaPtNpO6", "space_group": "P-31c", "property": "band gap", "method": {"name": "HSE06, without phonons or spin–orbit coupling, but for the values that name the coupling", "program": "dft", "known_error": "In our three tests on gaps that end in an empty f level, HSE06 without spin–orbit coupling lay 0 to 1.1 eV above the measured optical gap."}, "notes": ["The change that spin–orbit coupling makes to the gap is from HSE06 made self-consistent with it.", "The remaining notes are on the crystal's structure and ground state.", "The ground state's two gaps alone don't show whether spin–orbit coupling has inverted the bands."], "values": {"band_gap_eV": 2.13, "gap_type": "direct", "valence_top_at": "Γ", "conduction_bottom_at": "Γ", "least_direct_gap_eV": 2.13, "band_gap_with_spin_orbit_eV": 1.88, "least_direct_gap_with_spin_orbit_eV": 1.88}, "structure": {"cell": {"a": 5.276, "c": 10.217}, "sites": [["Na", "2b", 0, 0, 0], ["Pt", "2c", "1/3", "2/3", 0.25], ["Np", "2d", "2/3", "1/3", 0.25], ["O", "12i", 0.0026, 0.3558, 0.1441]], "relaxed_in": "r²SCAN", "starting_structure": "a calculated one from the Alexandria database"}, "ground_state": {"method": "r²SCAN", "program": "dft", "energy_above_hull_meV_per_atom": 124, "band_gap_eV": 0.47, "band_gap_with_spin_orbit_eV": 0.37, "magnetic_order": "none"}, "run_times": {"this_property": ["HSE06 single point with band energies (18 atoms, 75 k-points, bands at 3 k-points): 1.9 min on 16 vCPUs (Intel Xeon).", "HSE06+SOC single point (18 atoms, 75 k-points): 16 min on 16 vCPUs (Intel Xeon).", "Together these used 4.9 vCPU-hours."]}}